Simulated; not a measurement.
{"fragment": "CH2CH", "formula": "C2H3", "face": "γ-TiAl(110)", "about": "Part of a network of reactions for the thermal atomic layer deposition of TiAl on itself. The slab was cut from the crystal at rev-vdW-DF2's lattice (a = 2.808, c = 4.064 Å), and is 8.4 Å thick, with its lowest 57% of atoms held and Al outermost. Its indices are those of the usual four-atom cell, whose a is √2 times that one. In rev-vdW-DF2 it had the lowest surface energy, by only 1 to 3%, of 8 endings of 5 low-index faces that aren't polar, each in its smallest cell, at chemical potentials midway between those of the film's equilibria with its two neighbouring solids. In rev-vdW-DF2's tests of this slab with Cl, CO and an adatom, a finer k-mesh than the energies' moved an energy of adsorption by up to 0.02 eV (1.3%), a wider cell (where the site was the same) by 0.02 eV (1.4%), and more held layers by 0.09 eV (6.0%), where the percentages are of those energies' mean size. The film is taken to be this form of the crystal, though it may grow in another, or be amorphous. The clean slab has no moment in rev-vdW-DF2, but r²SCAN+rVV10 has a magnetic state that is 5 meV an atom lower, which isn't used.", "method": "Plane-wave PAW DFT. rev-vdW-DF2 made the structures and vibrations, from starts that learned potentials proposed, and r²SCAN+rVV10, optB88-vdW and RPBE are single points on those structures. optB88-vdW is close kin to rev-vdW-DF2, so their agreement shows little, and RPBE has no dispersion, so it binds large fragments too weakly. A star marks what is adsorbed. Each fragment is alone in its cell on a clean face, where a film that grows is crowded and rough. Energies are electronic, with no zero-point energy unless they say so. The slab is Al48Ti36, with its lowest 48 atoms held, in a cell of 1.37 nm² by 25 Å, with a dipole correction. Its k-mesh is 2×2 shifted for structures and 3×3 for energies, which are extrapolated from a Gaussian smearing of 0.2 eV. Each energy had a search for lower electronic states. rev-vdW-DF2's also tested for a magnet, and the other methods have spin only where it found one. Free molecules and solids were relaxed in rev-vdW-DF2 too, in cells and meshes of their own, and each method has one cutoff for them and the slab. Atoms count as bonded within 1.22 times the sum of their covalent radii plus 0.1 Å, and hollows of different stacking aren't told apart. Wavenumbers are with the slab held still, so by the reduced mass the stretch of a bond to one of its atoms is too low, by up to about half where that atom is much the lighter.", "search": "The learned potential PET-MAD relaxed 40 starts, which were made by docking it at random sites. It then tried 16 changes to the lowest. Another learned potential relaxed 96 more starts. DFT relaxed 5 of the proposed structures.", "known_errors": ["Against 9 binding energies of H, O and small molecules on Ru, Rh and Ir, derived from measurements, the mean absolute error was 0.33 eV (29% of the mean size) in rev-vdW-DF2, 0.49 (43%) in r²SCAN+rVV10, 0.33 (29%) in optB88-vdW and 0.29 (25%) in RPBE. In rev-vdW-DF2, all of them were too strong. RPBE's error is mostly that of NH₃ and two alkanes, which it binds too weakly or not at all. In rev-vdW-DF2, 7 differences between them of over 0.2 eV (0.61 on average) were 25% off, and 100% had the right sign. So rev-vdW-DF2 missed our pass mark (0.2 eV and 25%, with differences under 50% off and 85% right in sign). Trends between faces are barely tested. No measured case had a halogen, a precursor or a large ligand, or was on Mo or a compound.", "A random 75 early fragments were searched again, about three times as hard and from another seed. In rev-vdW-DF2 that found a state over 0.1 eV lower (3% of a mean formation energy) in 6 of them, by at most 0.8 eV. The larger ones among them had had about 50 to 65 starts on PET-MAD, where later ones have 112."], "formation_energy_eV": {"reaction": "2 CH4(g) → CH2CH* + 2.5 H2(g)", "rev-vdW-DF2": 1.89, "r²SCAN+rVV10": 2.11, "optB88-vdW": 1.89, "RPBE": 2.66, "range": "0.77 eV, 36% of their mean size (0.22 eV without RPBE)", "signs": "agree"}, "in_rev-vdW-DF2": {"bonded": "C to 2 Al and 2 Ti; H to 1 Ti; C to 1 Al", "bonds_to_the_slab_Å": {"C1–Ti(s)": [2.17, 2.25], "C1–Al(s)": [2.22, 2.23], "H2–Ti(s)": [1.88], "C3–Al(s)": [2.07]}, "own_bonds_Å": {"C1–H2": 1.16, "C1–C3": 1.49, "C3–H4": 1.1, "C3–H5": 1.09}, "bader_charge_e": -1.82, "bader_charges_e": {"C1": -1.26, "H2": -0.07, "C3": -0.51, "H4": 0.01, "H5": 0.01}, "work_function_eV": {"clean": 4.29, "with_it": 4.21}, "d_band_centre_of_the_bonded_atoms_when_clean_eV": 1.13, "largest_move_of_a_slab_atom_Å": 0.39, "poses_and_their_eV_above_it_on_the_structures_mesh": [["C to 2 Al and 2 Ti; H to 1 Ti; C to 1 Al", 0.0], ["C to 2 Al and 1 Ti; C to 1 Al and 2 Ti; H to 1 Ti", 0.03], ["C to 2 Al and 2 Ti; C to 1 Al and 1 Ti", 0.18], ["C to 2 Al and 1 Ti; C to 1 Al and 1 Ti", 0.24], ["C to 1 Al and 2 Ti; H to 1 Ti; C to 1 Al and 1 Ti", 0.29]], "structure_Å": "C1 0.00 0.00 0.47; H2 0.09 1.15 0.59; C3 -0.71 -0.32 1.74; H4 -0.68 0.45 2.53; H5 -0.59 -1.33 2.14; Ti(s) 0.06 -1.43 -1.26; Ti(s) 0.01 1.28 -1.28; Al(s) 2.19 -0.15 0.08; Al(s) -2.21 -0.14 0.32"}, "run_times": ["a search for a fragment's poses with the learned potential PET-MAD (89 atoms): 190 s on 16 vCPUs (AMD EPYC).", "relaxations with a learned potential, and not DFT (89 atoms): 12 s on one shared H100.", "rev-vdW-DF2 relaxation of a slab, 6 runs (84 to 89 atoms): 24 to 118 s each on 16 vCPUs (AMD EPYC, Intel Xeon).", "rev-vdW-DF2 single point on a slab, with a search for lower electronic states, 4 runs (84 to 89 atoms): 22 to 260 s each on 16 vCPUs (AMD EPYC).", "r²SCAN+rVV10 single point on a slab, with a search for lower electronic states, 2 runs (84 to 89 atoms): 85 to 230 s each on 16 vCPUs (AMD EPYC).", "optB88-vdW single point on a slab, with a search for lower electronic states, 2 runs (84 to 89 atoms): 35 to 48 s each on 16 vCPUs (AMD EPYC).", "RPBE single point on a slab, with a search for lower electronic states, 2 runs (84 to 89 atoms): 26 to 166 s each on 16 vCPUs (AMD EPYC, Intel Xeon).", "rev-vdW-DF2 force constants of an adsorbate by finite differences in the DFT code (89 atoms): 407 s on 16 vCPUs (AMD EPYC)."]}